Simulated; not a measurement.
{"formula": "Cs2AcNpSe4", "space_group": "P2/m", "property": "effective masses", "method": {"name": "r²SCAN+rVV10 without spin–orbit coupling or phonons, as the bare bands' conductivity masses, averaged over each edge's carriers at 300 K", "program": "The DFT code and BoltzTraP2 26.3.1", "known_error": "We have no test on magnets or on f bands, whose masses depend strongly on the functional."}, "notes": ["A carrier's mass is the harmonic mean over directions.", "The distance to the next band is the least at one k-point, among the states within 0.1 eV of the edge.", "A density-of-states mass is that of one band with both spins which would hold as many carriers.", "The moments are held in their order, which a real crystal may have lost at 300 K. Another order, even of nearly the same energy, can halve or double a heavy mass.", "In reality an actinide's 5f bands are much changed by spin–orbit coupling and by correlation, which are left out, so the figures for any edge that is made of them are only a rough guide.", "Coordinates of k are in the reciprocal axes of the conventional cell.", "The remaining notes are on the crystal's structure and ground state.", "A partly filled 5f shell has several states in r²SCAN, and a calculation can end in one that is up to 0.1 eV per atom above the lowest, with another gap and another ranking of the magnetic orders.", "The ground state's moments on neptunium are the spins alone, without the orbital moments that spin–orbit coupling brings. The real moments on neptunium, and their order, may be quite different, or they may vanish.", "r²SCAN puts the filled 5f levels of neptunium too high and the empty ones too low, so the real gap may be much wider than r²SCAN's.", "With spin–orbit coupling a gap in r²SCAN+rVV10 is usually too narrow, so it needn't be nearer the real one than the gap without.", "r²SCAN+rVV10 can choose the wrong magnetic order, or give one to a crystal that really has none."], "caution": "Some of these results are doubtful; see the notes after them.", "structure": {"cell": {"a": 7.757, "b": 4.476, "c": 8.715, "beta": 107.19}, "sites": [["Cs", "1a", 0, 0, 0], ["Cs", "1e", 0.5, 0.5, 0], ["Ac", "1f", 0, 0.5, 0.5], ["Np", "1g", 0.5, 0, 0.5], ["Se", "2m", 0.2439, 0, 0.6969], ["Se", "2n", 0.2808, 0.5, 0.309]], "relaxed_in": "r²SCAN+rVV10", "starting_structure": "a calculated one from the Alexandria database"}, "values": {"electron_mass_mₑ": 0.5, "electron_masses_by_direction_mₑ": {"along b": 0.41, "at 7° from a": 0.48, "at 7° from the normal to the ab plane": 0.68}, "electron_density_of_states_mass_mₑ": 0.5, "effective_density_of_conduction_states_at_300_K_per_cm3": 8.9e+18, "conduction_bottom_at": "zone-boundary point k = (0.5, 0.5, −0.5)", "distance_to_the_next_conduction_band_of_its_spin_eV": 0.05, "distance_to_the_conduction_bottom_of_the_other_spin_eV": 0.22, "hole_mass_mₑ": 0.85, "hole_masses_by_direction_mₑ": {"along b": 0.31, "at 3° from the normal to the bc plane": 4.1, "at 3° from c": 13}, "hole_density_of_states_mass_mₑ": 1.1, "effective_density_of_valence_states_at_300_K_per_cm3": 3e+19, "valence_top_at": "Γ", "distance_to_the_next_valence_band_of_its_spin_eV": 0.17, "distance_to_the_valence_top_of_the_other_spin_eV": 1.61}, "ground_state": {"method": "r²SCAN+rVV10", "program": "dft", "energy_above_hull_meV_per_atom": 10, "magnetic_order": "ferromagnetic", "kind_of_order_is_decided_in_this_method": false}, "notes_on_the_results": {"notes": ["The gap of these bands, 0.87 eV, is well under HSE06's, 1.86, so their edges may be other states than the real ones, or have other shapes.", "The remaining notes are on the crystal's structure and ground state.", "The magnetic order is undecided, since the lowest states are too close to rank with confidence.", "The gap depends on the order: in r²SCAN+rVV10 and on the same k-points, another state, with opposed spins and no net moment, has a gap that is 0.11 eV wider."]}, "run_times": {"this_property": ["r²SCAN+rVV10 single point with band energies, 6 runs (8 atoms, 160 k-points, spin-polarised): from 2.0 min (bands at 253 k-points) to 2.5 min (bands at 231 k-points) on 16 vCPUs (Intel Xeon), summing to 13 min.", "BoltzTraP2, band interpolation and Boltzmann transport (8 atoms, 6 bands, 647 irreducible k-points): 26 s on 4 vCPUs (Intel Xeon).", "Together these used 3.6 vCPU-hours."]}}